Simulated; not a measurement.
{"formula": "Cr6CN2", "space_group": "P-31m", "property": "dilute substitutional solute", "of": {"solute": "La", "on_the_site_of": "Cr"}, "method": {"name": "r²SCAN supercell, relaxed in a fixed cell and corrected for its strain", "program": "dft", "known_error": "In pure non-magnetic metals, plain r²SCAN missed 22 measured heats of solution by 0.13 eV on average and up to 0.5, 32 changes of volume by 0.6 Å³ and up to 3.8, with transition metals' the worst, and 18 bindings with a vacancy by 0.07 eV and up to 0.2, and all three heats at saturation were 0.3 to 0.7 eV too high; no compound was checked; no magnet was checked in this functional."}, "notes": ["One atom of La took the place of one of Cr in an antiferromagnetic supercell of 72 atoms that repeats every 9.7 Å, and the atoms were relaxed in the fixed cell. Each of two unlike sites was calculated.", "The remaining notes are on the crystal's structure and ground state.", "r²SCAN can give a metal moments that are too large, or that the real one lacks, and can choose the wrong order.", "r²SCAN puts the magnetic metals Cr, Fe and Co too low in energy beside many of their compounds, so this crystal's energy above the hull may be too high."], "caution": "The crystal's structure or ground state is in some doubt; see the notes after the results.", "values": {"replaces": "Cr", "heat_of_solution_from_its_element_eV": 2.99, "chemical_potential_of_the_replaced_atom_for_that_heat_from_its_element_eV": 0.0, "heat_of_solution_at_saturation_eV": 4.33, "change_of_volume_Å3_per_solute_atom": 21.8}, "structure": {"cell": {"a": 4.874, "c": 4.533}, "sites": [["Cr", "6k", 0.338, 0, 0.2461], ["C", "1a", 0, 0, 0], ["N", "2d", "1/3", "2/3", 0.5]], "relaxed_in": "r²SCAN", "starting_structure": "a calculated one, made by putting other elements into a structure from the Materials Project or the Crystallography Open Database and relaxing it with the learned potential PET-OMat"}, "ground_state": {"method": "r²SCAN", "program": "dft", "energy_above_hull_meV_per_atom": 93, "magnetic_order": "antiferromagnetic"}, "notes_on_the_results": {"notes": ["Its heat of solution on Cr is 2.99 eV, counted from double hcp La (space group P6_3/mmc). By these energies the host lies above a mixture of other phases, and so can't grow in equilibrium. The conditions that those would set stand in for its growth, with a chemical potential, counted from the element at 0 K, of 0.00 eV for Cr. The heat would be 3.22 eV on Cr. At saturation the heat on Cr is 4.33 eV, with chemical potentials, counted from the elements at 0 K, of −1.34 eV for La and 0.00 eV for Cr, in equilibrium with solid CrN from the Materials Project and solid LaN from our own calculations. That heat depends on how stable solid LaN really is, for which only a predicted structure was used. The higher the heat at saturation, the less dissolves there. The other elements' sites weren't calculated, and may be cheaper. The host lies 93 meV per atom above its competing phases of other formulas, and is taken as level with them for the chemical potentials, which is a convention: setting them by the host and some of those phases could move a heat by many times that much.", "With the La on Cr, relaxing moves the nearest atoms: 2 N by 0.27 Å outwards; 1 C by 0.33 Å outwards. The La ends 0.27 Å off the site, and as nearest neighbours has 1 C at 2.31 Å and 2 N at 2.31 Å. By the cell's stress and the host's bulk modulus, each atom of La would swell the crystal by 21.8 Å³, or 211% of a mean atom's volume. For the fixed cell's strain, 0.23 eV has been taken off its energy there. For a large misfit, larger cells changed the heats by up to 0.2 eV in our three tests, and may change them by more. The La itself has next to no moment. The cell has a net moment of 3.78 μB.", "On Cr the La would change the volume by +21.1 Å³, and has 2 N at 2.31 Å, 1 C at 2.37 Å and 1 Cr at 2.68 Å.", "No site between the atoms was calculated. Each cell was relaxed again after the La had been pushed 0.3 Å off its place, so that no symmetry could hold it. That gained no more than 0.02 eV. A lower form may still have been missed. Zero-point motion and the entropy of vibrations are left out.", "The remaining notes are on the crystal's structure and ground state.", "A non-collinear magnetic order, of which none was calculated, is likely to be lower.", "In its magnetic order, a distortion strains the crystal by up to 1.0% and shifts atoms by up to 0.10 Å, which is averaged out in the structure that is given."]}, "run_times": {"this_property": ["Choice of a supercell: 2 s on 16 vCPUs (Intel Xeon).", "r²SCAN single point, 4 runs (spin-polarised): from 32 s (18 atoms, 768 k-points) to 9.9 min (72 atoms, 192 k-points) on 16 vCPUs, summing to 12 min.", "r²SCAN single point (72 atoms, 192 k-points, spin-polarised): 12 min on 32 vCPUs (Intel Xeon).", "r²SCAN relaxation in a fixed cell, 6 runs (72 atoms, 3×3×3 k-mesh, spin-polarised): from 2.2 min (6 steps) to 7.6 min (8 steps) on 16 vCPUs, summing to 26 min.", "Together these used 17 vCPU-hours.", "Its runs, timed or not, include those on the perfect crystal, but not any shared ones behind its elements' energies and its competing phases."]}}